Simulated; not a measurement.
{"formula": "ZrNi5", "space_group": "F-43m", "property": "electric field gradients and quadrupole couplings", "method": {"name": "r²SCAN", "program": "our DFT code", "known_error": "In our tests on 74 crystals, none a known magnet or with a U, 83 quadrupole couplings lay typically 10% from the measured ones, but small ones can be far off, and in four salts with nearly degenerate d orbitals Fe's Mössbauer splittings were mostly 1.6 to 3 times too large."}, "notes": ["The gradients are for atoms at rest. Vzz is the tensor's principal value of largest size. A coupling is the size of eQVzz/h, for the isotope's tabulated quadrupole moment Q (Stone, IAEA, INDC(NDS)-0833, 2021). A site's number counts its element's sites in the structure's order.", "The gradients are those of the magnetic state, whose order, uneven filling of the orbitals or slight distortion can give a site a gradient or an asymmetry that the structure's symmetry forbids. Where it makes a site's atoms differ, the largest is given. An NQR line leaves out the hyperfine field of that order, which would split it.", "The remaining notes are on the crystal's structure and ground state.", "r²SCAN can give a metal moments that are too large, or that the real one lacks, and can choose the wrong order."], "caution": "Some of these results are doubtful; see the notes after them.", "values": {"sites": {"Zr": {"Vzz_1e21_V_per_m2": 0.0}, "Ni1": {"Vzz_1e21_V_per_m2": 0.0}, "Ni2": {"Vzz_1e21_V_per_m2": -0.71, "asymmetry": 0.0, "Vzz_axis": "along ⟨111⟩", "isotope": "61Ni", "quadrupole_coupling_size_MHz": 2.8, "highest_NQR_line_MHz": 1.4}}}, "structure": {"cell": {"a": 6.647}, "sites": [["Zr", "4a", 0, 0, 0], ["Ni", "4c", 0.25, 0.25, 0.25], ["Ni", "16e", 0.6235, 0.6235, 0.6235]], "relaxed_in": "r²SCAN", "starting_structure": "a calculated one from the Materials Project"}, "ground_state": {"method": "r²SCAN", "program": "our DFT code", "energy_above_hull_meV_per_atom": 0, "magnetic_order": "ferromagnetic"}, "notes_on_the_results": {"notes": ["By Löwdin's projections, Ni2's d orbitals hold 8.84 electrons, and dxy + dx²−y² − (dxz + dyz)/2 − dz² is +0.10, with z along the axis of Vzz. These counts move charge from anions to cations, so they compare only between sites with like neighbours, and to about 0.03 electron. A positive imbalance makes Vzz more positive, but uneven p orbitals, which aren't counted, often outweigh it.", "The gradient at Ni2 is less sure than the known error says. In our repeats of gradients over 0.3 × 10²¹ V/m² that passed our other checks, our DFT code's and VASP's sizes differed by over a quarter at 17 of 48 sites of Ni and 12 of 44 of Ir, against 4% of all others."]}, "run_times": {"this_property": ["Our DFT code, r²SCAN single point with electric field gradients (6 atoms, 5,488 k-points, spin-polarised): 23 s on 16 vCPUs (AMD EPYC).", "Our DFT code, r²SCAN single point with electric field gradients (6 atoms, 14×14×14 k-mesh, spin-polarised): 58 s on 4 vCPUs (AMD EPYC).", "Our DFT code, r²SCAN single point (6 atoms, 12×12×12 k-mesh, spin-polarised): 37 s on 4 vCPUs (AMD EPYC).", "Together these used 12 vCPU-minutes."]}}